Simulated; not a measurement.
{"formula": "BaSr4Mg5", "space_group": "P4/mmm", "property": "plasma frequency and Fermi velocity", "method": {"name": "r²SCAN", "program": "The DFT code and BoltzTraP2 26.3.1", "known_error": "In our tests on 28 metals, its plasma frequencies missed the measured ones by 13% in the median and were mostly too high, most of all in the magnets Fe and FeSn, at 1.7 and 2.6 times the measured."}, "notes": ["BoltzTraP2 interpolated the bands from 156 irreducible k-points. The sums over the Fermi surface are at 300 K, without spin–orbit coupling. The plasma frequency is Drude's, unscreened. All electrons are taken to have one mean free path λ, which isn't calculated. Correlations that make electrons heavier are left out."], "values": {"plasma_frequency_eV": 3.84, "rms_fermi_velocity_1e5_m_per_s": 5.0, "resistivity_times_mean_free_path_1e-16_ohm_m2": 19.3, "lowest_plasma_frequency_eV": 3.43, "highest_plasma_frequency_eV": 4.03, "resistivity_times_mean_free_path_along_best_axis_1e-16_ohm_m2": 16.6, "resistivity_times_mean_free_path_along_worst_axis_1e-16_ohm_m2": 28.3}, "structure": {"cell": {"a": 4.23, "c": 21.186}, "sites": [["Ba", "1a", 0, 0, 0], ["Sr", "2g", 0, 0, 0.206], ["Sr", "2g", 0, 0, 0.4019], ["Mg", "1d", 0.5, 0.5, 0.5], ["Mg", "2h", 0.5, 0.5, 0.1099], ["Mg", "2h", 0.5, 0.5, 0.3039]], "relaxed_in": "r²SCAN", "starting_structure": "a calculated one from the Alexandria database"}, "ground_state": {"method": "r²SCAN", "program": "dft", "energy_above_hull_meV_per_atom": 40, "magnetic_order": "none"}, "notes_on_the_results": {"notes": ["The plasma frequency is 4.03 eV in the ab plane and 3.43 along c, with a root mean square of 3.84. On their own k-mesh, these sums have 0.86 states per eV and atom at the Fermi level.", "The resistivity times λ is 16.6 × 10⁻¹⁶ Ω m² in the ab plane and 28.3 along c, with a harmonic mean of 19.3."]}, "run_times": {"this_property": ["r²SCAN single point with band energies (10 atoms, 128 k-points, bands at 40 k-points): 24 s on 4 vCPUs (AMD EPYC).", "r²SCAN single point with band energies, 4 runs (10 atoms, 128 k-points): from 13 s (bands at 77 k-points) to 21 s (bands at 320 k-points) on 16 vCPUs (AMD EPYC), summing to 64 s.", "BoltzTraP2, band interpolation and Boltzmann transport, 3 runs (10 atoms): from 5 s (9 bands, 40 irreducible k-points) to 10 s (10 bands, 77 irreducible k-points) on 4 vCPUs (AMD EPYC), summing to 22 s.", "Together these used 20 vCPU-minutes."]}}